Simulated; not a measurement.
{"material": "amorphous Si₃N₄", "defect": "Cd in place of Si", "method": "These results are calculated by density functional theory, in the hybrid HSE06 unless a key names another functional. The film is modelled by 6 periodic cells, with no surface, which were chosen from 32 for a low energy, a wide gap and few dangling bonds. First learned NEP potentials quenched them from the melt at about 20 K/ps and a chosen density, with springs against gas molecules, and the learned PET-MAD-S 1.6 annealed those. r²SCAN then aged each by keeping whichever of over 100 local disturbances lowered it, and r²SCAN+rVV10 relaxed it to zero stress. Plain r²SCAN then relaxed its atoms once more. Each site is a random Si atom of a cell. The film only relaxes about the defect, and isn't melted or annealed with it, so an impurity that was there during growth may be bonded otherwise. Our plane-wave PAW DFT code relaxed each charge at fixed volume and spin, first in r²SCAN (500 eV) from distorted starts and from the neighbouring charges' structures, and then in HSE06 (450 eV) from the best of those, at Γ. Spin–orbit coupling and zero-point motion are left out. Charged cells have Kumagai and Oba's correction, and vertical levels that of Gake et al., both in our own code, with the film's dielectric constants from perturbation theory in r²SCAN, at Γ in one to three of its cells.", "known_error": "In our tests, mostly on vacancies, H and main-group guests in oxides and nitrides, a site's thermodynamic level in HSE06 moved by 0.05 eV in VASP at the same structures (root mean square), by 0.2 in a cell four times as large, and by 0.2 with 60% more starts, which moved a mean of six sites by 0.1. Most hardly moved, and a few by 1 eV or more. Those starts moved HSE06's vertical levels by 0.4 eV, and formation energies in both HSE06 and r²SCAN by 0.2, apart from two sites in Si₃N₄. Where we compared them, HSE06's gaps of such cells lay from about 1.5 eV under measured ones (SiO₂ and AlN) to about 1 over (Nb₂O₅), so whether a level near an edge is in a real film's gap isn't settled.", "check_against_measurements": "We found no measured level of an identified defect in an amorphous nitride. In HSE06, eleven vertical levels in amorphous oxides were 0.9 eV from measured absorption, photoemission and detrapping energies (root mean square), which misses our bar of 0.6, though an absorption also has the attraction that these leave out. The error in a change was 1.2 eV, against 2.1 for predicting none. HSE06's thermodynamic levels in two silicate glasses failed against redox potentials in melts: under 80% of pairs were in order, and changes were worse than predicting none. A melt compensates each charge and these cells don't, and the errors follow the defect's charge, by about 1 eV for each unit.", "warnings": [], "definitions": "A level is the Fermi level at which two relaxed charges are equal in energy, whatever barrier lies between them. A vertical level keeps the atoms of its first charge, and has no attraction between electron and hole. Each method's edges are its own highest filled and lowest empty levels of the same cell with nothing added. They can be tail states, and they and the film's own traps can lie on the miscoordinated atoms that a fast quench leaves. U is the level at which a charge gains an electron less that at which it loses one. It is given only at sites where every carrier is on or beside the defect, and the spin on the Cd changes in both steps with no bond between anions made or broken, so its mean needn't be the difference of the mean levels. A carrier counts as spread if under about half of it lies in a sphere of 15 atoms' volume. So small a cell can't hold a shallow, hydrogen-like state. A state with no unpaired electron is spin-restricted. Each method has its own state of each charge, which is the lowest that it found, except that one with a spread carrier has to be 0.7 eV lower to count, and one with a carrier trapped elsewhere 0.5 eV. Charges that weren't tried can be lower, as the film itself can trap further carriers. A bond is any contact within 0.45 Å of the covalent radii's sum that no third atom bridges at over 80°. Formation energies have the Fermi level at the method's own valence edge, and exchange atoms with hcp Cd and Si. They leave out what the glass itself gained, where undoing the defect shows a gain. If the Cd held all the change, its formal valence would be the charge plus 4. An atom's spin or share is that in its Voronoi cell.", "charges_tried": ["0", "−1", "−2"], "site": "2 of 6", "place_angstrom": [7.69, 1.59, 10.31], "bonds_of_the_Si_that_was_there_in_r2scan": "N at 1.69, N at 1.70, N at 1.71, N at 1.83 Å", "the_host_cells_atoms_by_number_of_bonds_in_r2scan": {"N": {"2": 1, "3": 60, "4": 3}, "Si": {"4": 46, "5": 2}}, "structure_before_relaxing_made_from_the_r2scan_host": {"lattice_angstrom": [[10.619, -0.158, -0.106], [-0.158, 10.69, -0.141], [-0.106, -0.141, 10.479]], "positions_angstrom": {"N1": [0.55, 4.46, 7.62], "N2": [4.6, 6.64, 1.6], "N3": [0.06, 0.04, 9.48], "N4": [8.17, 7.61, 5.54], "N5": [5.01, 1.41, 7.91], "N6": [9.99, 6.92, 7.73], "N7": [3.79, 0.19, 2.84], "N8": [1.54, 6.43, 2.78], "N9": [5.34, 2.45, 2.53], "N10": [9.63, 4.79, 9.61], "N11": [8.57, 9.39, 0.23], "N12": [2.85, 2.61, 3.83], "N13": [8.96, 4.4, 1.33], "N14": [6.06, 8.9, 1.23], "N15": [9.39, 5.34, 3.94], "N16": [0.97, 1.73, 7.36], "N17": [8.9, 1.53, 7.37], "N18": [7.3, 2.91, 9.3], "N19": [1.65, 4.62, 5.12], "N20": [2.07, 8.1, 8.61], "N21": [0.48, 9.07, 1.73], "N22": [0.34, 3.34, 2.8], "N23": [2.88, 5.61, 7.9], "N24": [4.03, 3.67, 6.18], "N25": [1.42, 6.94, 6.08], "N26": [4.28, 9.87, 5.14], "N27": [3.47, 9.45, 0.34], "N28": [5.15, 1.53, 4.97], "N29": [1.36, 10.52, 4.1], "N30": [-0.05, 8.21, 4.43], "N31": [8.09, 2.64, 3.16], "N32": [10.11, 2.69, 4.92], "N33": [9.4, 1.93, 0.3], "N34": [3.03, 3.09, 8.62], "N35": [6.72, 2.96, 6.47], "N36": [8.3, 8.12, 2.8], "N37": [1.63, 1.11, 1.49], "N38": [6.93, 7.29, 7.66], "N39": [3.98, 5.3, 3.74], "N40": [2.85, 8.22, 4.15], "N41": [4.43, 7.19, 9.51], "N42": [4.89, 9.41, 8.45], "N43": [5.58, 4.73, 8.1], "N44": [5.77, 7.71, 4.06], "N45": [2.2, 6.57, 0.4], "N46": [4.1, 1.62, 0.25], "N47": [9.72, 0.06, 5.54], "N48": [6.36, 5.55, 5.37], "N49": [7.35, 0.08, 9.34], "N50": [6.81, -0.2, 6.52], "N51": [6.74, 5.3, 2.7], "N52": [0.83, 9.57, 6.78], "N53": [9.88, 0.44, 2.74], "N54": [7.0, 0.95, 1.13], "N55": [2.98, 3.95, 1.55], "N56": [4.83, 7.48, 6.45], "N57": [7.17, 5.92, -0.07], "N58": [9.87, 6.99, 0.83], "N59": [8.34, 4.55, 7.32], "N60": [5.41, 4.22, 0.36], "N61": [8.78, 9.35, 7.65], "N62": [2.68, 0.18, 8.81], "N63": [6.59, 10.54, 3.47], "N64": [0.72, 2.88, 10.04], "Si65": [0.19, 9.79, 5.16], "Si66": [4.62, 8.1, 0.63], "Si67": [0.58, 10.62, 2.52], "Si68": [3.36, 0.32, 1.18], "Si69": [1.91, 2.86, 2.38], "Si70": [5.16, 2.37, 6.41], "Si71": [6.01, 0.01, 8.06], "Si72": [3.22, 4.07, 4.69], "Si73": [8.54, 7.73, 7.23], "Si74": [5.89, 0.03, 5.09], "Si75": [6.84, 1.52, 2.72], "Si76": [4.31, 8.19, 5.04], "Si77": [8.51, -0.06, 6.72], "Si78": [5.98, 5.63, 1.19], "Si79": [5.6, 5.83, 3.87], "Si80": [3.21, 9.35, 9.07], "Si81": [0.13, 4.29, 4.31], "Si82": [1.45, 7.29, 4.33], "Si83": [6.7, 8.83, 2.92], "Si84": [3.69, 1.57, 9.02], "Si85": [9.71, 1.98, 3.33], "Si86": [8.93, 9.93, 9.21], "Si87": [9.95, 3.58, 0.15], "Si88": [8.23, 4.39, 2.87], "Si89": [1.65, 5.39, 6.66], "Si90": [4.47, 3.08, 1.15], "Si91": [3.94, 4.32, 7.79], "Si92": [1.3, 3.11, 8.44], "Si93": [10.22, 1.64, 6.21], "Si94": [6.99, 10.07, 0.37], "Si95": [4.25, 1.71, 3.57], "Si96": [9.39, 8.5, 1.46], "Si97": [3.05, 5.73, 2.02], "Si98": [9.09, 7.19, 4.14], "Si99": [6.51, 7.19, 5.89], "Si100": [0.37, 1.46, 0.15], "Si101": [1.14, 0.17, 8.07], "Si102": [8.85, 5.76, 0.32], "Si103": [7.93, 2.86, 7.65], "Si104": [2.77, 6.66, 9.3], "Si105": [0.94, 7.31, 1.36], "Si106": [5.31, 7.75, 8.09], "Si107": [6.71, 4.64, 6.7], "Si108": [2.96, 9.94, 4.0], "Si109": [6.38, 4.36, 9.57], "Si110": [0.9, 7.96, 7.35], "Si111": [9.78, 5.19, 8.0], "Cd112": [7.69, 1.59, 10.31]}}, "gap_in_hse06_ev": 4.48, "gap_in_r2scan_ev": 3.59, "levels": [{"charges": "0/−1", "above_valence_edge_in_hse06_ev": 1.98, "below_conduction_edge_in_hse06_ev": 2.5, "above_valence_edge_in_r2scan_ev": 1.11, "notes_on_hse06": ["Here a carrier lies mainly on the film's atoms beyond the defect's first neighbours at charge −1, in a trap that the film has anyway or that the defect made."]}, {"charges": "−1/−2", "above_valence_edge_in_hse06_ev": 1.22, "below_conduction_edge_in_hse06_ev": 3.26, "above_valence_edge_in_r2scan_ev": 0.66, "notes_on_hse06": ["Here a carrier lies mainly on the film's atoms beyond the defect's first neighbours at charge −1, in a trap that the film has anyway or that the defect made."]}, {"charges": "0/−2", "above_valence_edge_in_hse06_ev": 1.6, "below_conduction_edge_in_hse06_ev": 2.88, "above_valence_edge_in_r2scan_ev": 0.89}], "states_in_hse06": [{"charge": "0", "unpaired_electrons": 0, "carriers": "on or beside the defect", "lowest_of_the_charges_tried_at_fermi_levels": "below 1.60 eV", "formation_energy_in_r2scan_ev": 5.58, "bonds_of_the_added_Cd": "N at 1.99, N at 2.03, N at 2.39, N at 2.40 Å", "new_bonds_between_anions": ["N33–N53 at 1.50 Å"], "other_minima": [{"uncorrected_energy_over_this_in_hse06_ev": 0.15, "unpaired_electrons": 0}, {"uncorrected_energy_over_this_in_hse06_ev": 0.79, "unpaired_electrons": 2, "carriers": "some trapped elsewhere in the film"}, {"uncorrected_energy_over_this_in_hse06_ev": 2.0, "unpaired_electrons": 0, "carriers": "some trapped elsewhere in the film"}], "unpaired_electrons_tried_in_either_method": [0, 2], "starts": {"HSE06": 4, "r²SCAN": 23}, "largest_force_ev_per_angstrom": 0.015, "relaxed_positions_of_atoms_that_moved_over_0.15_angstrom": {"N6": [9.98, 7.02, 7.6], "N10": [9.69, 5.15, 9.55], "N13": [8.91, 4.35, 1.18], "N14": [6.07, 8.72, 1.26], "N18": [7.87, 3.26, 9.26], "N33": [9.73, 1.3, 1.16], "N42": [4.73, 9.4, 8.34], "N49": [7.21, -0.25, 9.35], "N53": [9.92, 0.57, 2.46], "N54": [6.85, 0.59, 1.38], "N58": [9.89, 6.96, 1.08], "N59": [8.39, 4.63, 7.14], "N60": [5.58, 4.16, 0.36], "N63": [6.57, 10.48, 3.63], "N64": [0.24, 2.79, 9.87], "Si75": [6.81, 1.39, 2.8], "Si85": [9.75, 2.11, 3.2], "Si87": [9.59, 3.75, -0.28], "Si94": [6.99, 9.92, 0.38], "Si103": [8.06, 2.94, 7.53], "Si109": [6.53, 4.45, 9.56], "Si111": [9.76, 5.34, 7.9], "Cd112": [7.55, 1.76, 10.6]}}, {"charge": "−1", "unpaired_electrons": 1, "carriers": "some trapped elsewhere in the film", "formation_energy_in_r2scan_ev": 6.69, "correction_included_in_hse06_ev": 0.22, "bonds_of_the_added_Cd": "N at 2.02, N at 2.05, N at 2.32 Å", "atoms_with_most_spin": [{"atom": "N32", "spin": 0.77, "from_the_added_atom_angstrom": 6.1, "bonds": "Si at 1.67, Si at 1.71 Å"}], "other_minima": [{"uncorrected_energy_over_this_in_hse06_ev": 0.11, "unpaired_electrons": 1}], "unpaired_electrons_tried_in_either_method": [1], "starts": {"HSE06": 4, "r²SCAN": 11}, "largest_force_ev_per_angstrom": 0.025, "relaxed_positions_of_atoms_that_moved_over_0.15_angstrom": {"N10": [9.67, 4.97, 9.61], "N18": [7.76, 3.25, 9.3], "N22": [0.32, 3.19, 2.95], "N32": [9.96, 3.03, 5.31], "N33": [9.53, 1.94, 0.7], "N42": [4.69, 9.37, 8.28], "N49": [7.16, -0.29, 9.33], "N53": [9.89, 0.23, 2.68], "N54": [7.04, 0.66, 1.36], "N58": [9.91, 7.03, 0.99], "N59": [8.38, 4.64, 7.21], "N64": [0.42, 2.87, 9.8], "Si85": [9.58, 1.86, 2.42], "Si87": [9.54, 3.52, -0.12], "Si103": [8.05, 2.94, 7.6], "Si109": [6.52, 4.51, 9.56], "Cd112": [6.72, 1.78, 10.28]}}, {"charge": "−2", "unpaired_electrons": 0, "lowest_of_the_charges_tried_at_fermi_levels": "above 1.60 eV", "formation_energy_in_r2scan_ev": 7.36, "correction_included_in_hse06_ev": 0.37, "bonds_of_the_added_Cd": "N at 2.00, N at 2.02, N at 2.32 Å", "unpaired_electrons_tried_in_either_method": [0], "starts": {"HSE06": 2, "r²SCAN": 9}, "largest_force_ev_per_angstrom": 0.029, "relaxed_positions_of_atoms_that_moved_over_0.15_angstrom": {"N10": [9.68, 4.99, 9.62], "N14": [6.08, 8.73, 1.25], "N18": [7.79, 3.27, 9.27], "N22": [0.33, 3.2, 2.94], "N32": [9.89, 3.0, 5.32], "N33": [9.53, 1.94, 0.71], "N42": [4.7, 9.38, 8.28], "N49": [7.17, -0.31, 9.33], "N53": [9.88, 0.24, 2.67], "N54": [6.93, 0.62, 1.35], "N58": [9.91, 7.04, 0.99], "N59": [8.39, 4.67, 7.21], "N64": [0.43, 2.87, 9.81], "Si81": [0.04, 4.18, 4.41], "Si85": [9.59, 1.88, 2.44], "Si87": [9.57, 3.54, -0.12], "Si94": [7.02, 9.92, 0.39], "Si96": [9.47, 8.61, 1.53], "Si103": [8.1, 2.95, 7.56], "Si109": [6.54, 4.5, 9.55], "Cd112": [6.9, 1.78, 10.31]}}]}